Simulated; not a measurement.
{"formula": "Fe2Sc2O7", "space_group": "Fd-3m", "property": "magnetic ground state among collinear orders", "method": {"name": "r²SCAN+U (U = 2.5 eV on Fe)", "program": "dft", "known_error": "On oxides and halides with a U in our tests, it told rightly whether a magnet has a net moment or is an antiferromagnet in 158 of 184, missed measured ordered moments by 0.3 μB on average, and gave an order to 10 of 11 that really have none. Its competing phases and elements may have used one too. Put on one zero, their energies agreed within 0.13 meV per atom in nine of ten, but about one magnetic run in fifty ended in another state."}, "notes": ["The moments are spins alone, and a site's is that within a sphere whose radius is about 0.4 of its atom's shortest bond.", "The polarisation is averaged over about 0.1 eV."], "caution": "Some of these results are doubtful; see the notes after them.", "structure": {"origin_choice": 2, "cell": {"a": 9.692}, "sites": [["Fe", "16c", 0, 0, 0], ["Sc", "16d", 0.5, 0.5, 0.5], ["O", "8b", 0.375, 0.375, 0.375], ["O", "48f", 0.3383, 0.125, 0.125]], "relaxed_in": "r²SCAN+U (U = 2.5 eV on Fe)", "starting_structure": "a guess, made by putting other elements into another crystal's structure, and relaxing or resizing it with learned potentials"}, "values": {"magnetic_order": "ferromagnetic", "kind_of_order_is_decided_in_this_method": true, "net_moment_μB_per_formula_unit": 8.0, "magnetisation_T": 0.82, "site_moments_μB": {"Fe": 3.56}, "spin_polarisation_at_fermi_level_percent": 100, "whole_band_gap_of_the_insulating_spin_eV": 2.19, "list_of_orders": [{"order": "parallel spins", "energy_meV_per_magnetic_atom": 0}, {"order": "spins opposed in 1/4 of the Fe–Fe pairs at 3.43 Å and half at 5.93 Å", "energy_meV_per_magnetic_atom": 38}, {"order": "spins opposed in 1/3 of the Fe–Fe pairs at 3.43 Å and 2/3 at 5.93 Å", "energy_meV_per_magnetic_atom": 71}, {"order": "spins opposed in 2/3 of the Fe–Fe pairs at 3.43 Å and 1/3 at 5.93 Å", "energy_meV_per_magnetic_atom": 89}]}, "ground_state": {"method": "r²SCAN+U", "program": "dft", "energy_above_hull_meV_per_atom": 96}, "notes_on_the_results": {"notes": ["By their coarse meshes of k-points, the list's energies can be several meV off.", "This is the lowest state found from six collinear starts. The list's distances and energies, per Fe, are from rougher runs with fewer k-points, on the structure relaxed from parallel spins. With the two compared states relaxed and with the full k-points, the best other state lies 21 meV per Fe higher. The list leaves out further states, from +119 up.", "The Fe ions lie on a symmetry axis and, by a rough count from the net moment, may have their d level partly filled, and no run started from a Jahn–Teller distortion that alternates from ion to ion. So r²SCAN+U could have missed a gap that needs such a distortion, or an order of the orbitals or charges.", "The electrons with a U may settle in several states, and this is the lowest that a search found in this cell.", "It is a half-metal, with its gap in the minority spin.", "The crystal comes out as a metal with its U, which suits insulators: a U favours moments, and an order of charges or orbitals that would open a gap can be missed."]}}